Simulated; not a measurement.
{"formula": "K3MnBr5", "space_group": "I4/mcm", "property": "Bader charges", "method": {"name": "r²SCAN+U+rVV10 (U = 1.7 eV on Mn), with Bader's analysis of the density", "program": "our DFT code", "known_error": "In our tests on over 100 crystals, our DFT code's and VASP's mean charges of an element differed by 0.01 e in the median, and by about 0.3 e at most, in perchlorates, where our DFT code's match a calculation with all the electrons."}, "notes": ["Sites are numbered by element in the order of the structure's list, and are given only where an element's atoms differ by 0.05 e or more.", "A Bader charge is not an oxidation state: in a salt it's usually smaller, and in an alloy it also counts how the atoms share the space.", "Our own script averages the atoms' charges, and gives any maximum of the density on a bond between two like atoms of a non-metal or metalloid to those atoms.", "The remaining notes are on the crystal's structure and ground state.", "In our tests on five chlorides and bromides, the gap in r²SCAN with a U was up to 1.5 eV too narrow.", "r²SCAN+U+rVV10 can choose the wrong magnetic order, or give one to a crystal that really has none."], "values": {"mean_charges_e": {"K": 0.86, "Mn": 1.29, "Br": -0.77}, "charges_of_unlike_sites_e": {"Br1": -0.84, "Br2": -0.75}, "mean_basin_volumes_Å3": {"K": 21.9, "Mn": 14.4, "Br": 41.0}}, "structure": {"cell": {"a": 8.697, "c": 15.09}, "sites": [["K", "4a", 0, 0, 0.25], ["K", "8h", 0.1541, 0.6541, 0], ["Mn", "4b", 0, 0.5, 0.25], ["Br", "4c", 0, 0, 0], ["Br", "16l", 0.1575, 0.6575, 0.3533]], "relaxed_in": "r²SCAN+U+rVV10 (U = 1.7 eV on Mn)", "starting_structure": "a calculated one from the Alexandria database"}, "ground_state": {"method": "r²SCAN+U+rVV10", "program": "our DFT code", "energy_above_hull_meV_per_atom": 33, "magnetic_order": "antiferromagnetic"}, "run_times": {"this_property": ["Our DFT code, r²SCAN+U+rVV10 single point with Bader charges (18 atoms, 75 k-points, spin-polarised): 56 s on 16 vCPUs (Intel Xeon)."]}}